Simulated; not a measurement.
{"formula": "Hf6AuIn", "space_group": "Pm-3", "property": "electric field gradients and quadrupole couplings", "method": {"name": "r²SCAN", "program": "dft", "known_error": "In our tests on 74 crystals, 83 quadrupole couplings of various elements lay typically 10% from the measured ones, and within 25% four times in five, though small ones can be far off."}, "notes": ["The gradients are for atoms at rest. Vzz is the tensor's principal value of largest size. A coupling is the size of eQVzz/h, for the isotope's tabulated quadrupole moment Q (Stone, IAEA, INDC(NDS)-0833, 2021).", "Spin–orbit coupling is left out, which can move the gradients at and beside Hf, Au and In. In our tests it moved some heavy elements' by next to nothing, and Bi's in Bi₂Se₃ by over half."], "structure": {"cell": {"a": 5.504}, "sites": [["Hf", "6f", 0.2465, 0, 0.5], ["Au", "1a", 0, 0, 0], ["In", "1b", 0.5, 0.5, 0.5]], "relaxed_in": "r²SCAN", "starting_structure": "a guess, made by putting other elements into a known structure and scaling its cell"}, "values": {"sites": {"Hf": {"Vzz_1e21_V_per_m2": 18.4, "asymmetry": 0.53, "Vzz_axis": "along ⟨100⟩ (towards a neighbouring Hf)", "isotope": "177Hf", "quadrupole_coupling_size_MHz": 1501, "highest_NQR_line_MHz": 312}, "Au": {"Vzz_1e21_V_per_m2": 0.0}, "In": {"Vzz_1e21_V_per_m2": 0.0}}}, "ground_state": {"method": "r²SCAN", "program": "dft", "energy_above_hull_meV_per_atom": 44, "magnetic_order": "none"}, "run_times": {"this_property": ["r²SCAN single point with electric field gradients (8 atoms, 2,662 k-points): 10 s on 16 vCPUs (AMD EPYC).", "r²SCAN single point with electric field gradients (8 atoms, 1,024 k-points): 32 s on 4 vCPUs (Intel Xeon).", "Together these used 4.8 vCPU-minutes."]}}